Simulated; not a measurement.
{"formula": "BiCm3O3", "space_group": "C2/m", "property": "refractive index and optical absorption", "method": {"name": "r²SCAN by independent particles, moved to HSE06's gap, without excitons, local fields, phonons or spin–orbit coupling", "program": "dft", "known_error": "We have no test on magnets, and in our tests on 54 other crystals with direct gaps over 1.2 eV, it missed the refractive index measured below the gap by 3% on average."}, "notes": ["Spin–orbit coupling, which is left out, may change the gap and this spectrum.", "The onsets share the error of HSE06's gap. We have no test on such magnets, and in our tests on four magnetic dioxides of actinides HSE06 missed the measured gap by 0.3 eV on average.", "The remaining notes are on the crystal's structure and ground state.", "Nearly all the compounds of Cm from which the hull is built are copies of like elements' compounds, so a missing competing phase is likelier than usual.", "The ground state's band edges weren't searched for again with spin–orbit coupling, so its gap with that may be too wide. The ground state's two gaps alone don't show whether spin–orbit coupling has inverted the bands.", "With spin–orbit coupling a gap in r²SCAN is usually too narrow, unless the bands are inverted, so it needn't be nearer the real one than the gap without.", "r²SCAN can choose the wrong magnetic order, or give one to a crystal that really has none."], "caution": "Some of these results are doubtful; see the notes after them.", "values": {"refractive_index_at_long_wavelengths": 3.4, "electronic_permittivity": 11.8, "refractive_index_at_589_nm": 3.68, "refractive_index_at_589_nm_by_polarisation": {"nearly perpendicular to the ac plane": 3.33, "at 14° from a": 3.42, "at 42° from c": 4.29}, "birefringence_at_long_wavelengths": 1.029, "birefringence_at_589_nm": 0.962, "abbe_number": null, "onset_of_direct_absorption_at_1_per_μm_eV": 0.76, "onset_above_band_gap_eV": 0.26, "onset_of_direct_absorption_at_10_per_μm_eV": 1.85, "direct_absorption_at_589_nm_per_μm": 22, "efficiency_of_an_ideal_solar_cell_0.5_μm_thick_by_direct_absorption_percent": 12.9}, "structure": {"cell": {"a": 13.545, "b": 4.002, "c": 12.071, "beta": 118.85}, "sites": [["Bi", "4i", 0.1221, 0, 0.1809], ["Cm", "4i", 0.1521, 0, 0.7042], ["Cm", "4i", 0.371, 0, 0.5996], ["Cm", "4i", 0.3801, 0, 0.0586], ["O", "4i", 0.1593, 0, 0.511], ["O", "4i", 0.1903, 0, 0.9101], ["O", "4i", 0.437, 0, 0.2988]], "relaxed_in": "r²SCAN", "starting_structure": "a guess, made by putting other elements into another crystal's structure, with its cell estimated from like compounds, by learned potentials and a fit to DFT's volumes"}, "ground_state": {"method": "r²SCAN", "program": "dft", "energy_above_hull_meV_per_atom": 0, "magnetic_order": "antiferromagnetic"}, "notes_on_the_results": {"notes": ["Every transition is moved up by 0.12 eV, which makes the least direct gap 0.56 eV, as in HSE06. The band gap in HSE06 is 0.50 eV, and without phonons nothing is absorbed between the two.", "The transition across r²SCAN's least direct gap is allowed: its Kane energy 2|p|²/m is 1.15 eV, as a mean over polarisations.", "Some polarisation reaches 1 per μm at 0.58 eV, and at 1.24 eV all of them do, a spread of 0.67 eV. The first polarisation lies along b and the last nearly perpendicular to the bc plane, 89° apart.", "Up to 8 eV, the mean ε₂, smoothed by 0.1 eV, has peaks of 6.2 at 1.0 eV, 9.1 at 2.6 eV and 7.7 at 5.0 eV.", "Light of 589 nm lies above the direct gap, so the index there is the real part of a complex one, which we haven't tested and which can change fast with the wavelength. The mean index doesn't rise from 656 nm to 486, where it is 3.77 and 3.34, so it has no Abbe number.", "The mean indices, the absorption, its onsets and the efficiency are from n and k averaged over the three principal polarisations, whose permittivities are the eigenvalues of the complex tensor. The electronic permittivity is the mean of those eigenvalues in the static limit, and so needn't be the mean index squared. At 589 nm the three polarisations have indices of 3.34, 3.41 and 4.29, and coefficients 4πk/λ of 26, 7.5 and 33 per μm. The onsets that are given for single polarisations are for linear ones, which needn't be these. Where the polarisations differ much, a real film or powder can be far from their mean, depending on its grains' size and orientation.", "Sunlight (AM1.5G) offers 66.7 mA/cm² above the band gap of 0.50 eV, of which a film 500 nm thick on a mirror, with no reflection at its front, absorbs 59.3 by direct transitions. With only the radiative loss of a perfect absorber with that gap, a film's efficiency would be 12.9%.", "In a magnet one shift for all transitions is crude, and those within an ion's own shell, which colour many such crystals, are missing. Its magnetic order, with its orbitals, has less symmetry than the given structure, and so adds to any difference between polarisations. Domains, or warmth, would average that part out. With Bi and Cm, spin–orbit coupling could lower the edge by anything from almost nothing to about 1.2 eV, and no value from this spectrum is corrected for that. If p, d or f levels of Bi and Cm form a band edge, spin–orbit coupling mixes them, which can shrink the spread between polarisations. r²SCAN misplaces the f levels of Cm, so the transitions from or to them are unreliable.", "Where absorption is strong near so narrow a direct gap, a small error in that gap changes the index greatly, even at long wavelengths. So the index, the permittivity and any birefringence may be far off.", "The remaining notes are on the crystal's structure and ground state.", "In r²SCAN, a gap as narrow as this crystal's is often half the real one, or less."]}, "run_times": {"this_property": ["HSE06 single point with band energies, 2 runs (28 atoms, 12 k-points, bands at 8 k-points, spin-polarised): 13 to 18 min each on 32 vCPUs (Intel Xeon).", "PBEsol+U single point, 2 runs (28 atoms, 6 k-points, spin-polarised): 37 to 41 s each on 4 vCPUs (Intel Xeon).", "PBEsol+U search for the lowest filling of the orbitals (28 atoms, 6 k-points, spin-polarised, light settings): 26 s on 4 vCPUs (Intel Xeon).", "r²SCAN single point with independent-particle optics, 2 runs (28 atoms, 80 k-points, spin-polarised): 2.9 min (1 k-point for the optics, 178 empty bands) and 2.6 h (254 empty bands, k·p interpolation between the k-points) on 16 vCPUs (Intel Xeon).", "Together these used 59 vCPU-hours."]}}